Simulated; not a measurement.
{"formula": "Mg2Co3MnS8", "space_group": "R-3m", "property": "relaxed structure and formation energy", "method": {"name": "r²SCAN", "program": "dft", "known_error": "On magnetic metals in our tests, it missed measured formation enthalpies by 0.08 eV per atom and volumes by 2% on average. Its competing phases and elements may have used any of our builds. Put on one zero, their energies agreed within 0.13 meV per atom in nine of ten, but about one magnetic run in fifty ended in another state."}, "notes": ["A learned potential took the relaxation's first steps, and DFT finished it. No distortion of lower symmetry was looked for, except any that an order of spins or orbitals brings, so the crystal may be unstable against one.", "The hull is built from a list of measured and predicted phases of these elements, in the same method. Most of those were relaxed by a learned potential and then loosely by DFT, which in a few left the potential's cell as it was.", "In our tests the cohesive energies of 22 transition metals missed by 0.4 eV per atom on average, and a compound carries its elements' errors in proportion.", "The states at the Fermi level are averaged over about 0.1 eV.", "A label such as S1 counts that element's sites, in the structure's order.", "Our list of phases has no other structure of this formula, so none was compared.", "The relaxed crystal is itself among the listed phases, one from the Materials Project.", "Without a U, r²SCAN can turn an insulating sulfide or selenide with moments into a metal, as r²SCAN did GaV₄S₈ in our tests, though most such metals had no gap in HSE06 either.", "r²SCAN can give a metal moments that are too large, or that the real one lacks, and can choose the wrong order."], "structure": {"cell": {"a": 6.977, "c": 17.209}, "sites": [["Mg", "6c", 0, 0, 0.3757], ["Co", "9d", 0.5, 0, 0.5], ["Mn", "3a", 0, 0, 0], ["S", "6c", 0, 0, 0.2328], ["S", "18h", 0.1492, 0.8508, 0.0942]], "relaxed_in": "r²SCAN", "before_relaxation": {"source": "a calculated one from the Materials Project", "space_group": "R-3m", "cell": {"a": 6.998, "c": 17.06}, "sites": [["Mg", "6c", 0, 0, 0.3749], ["Co", "9d", 0.5, 0, 0.5], ["Mn", "3a", 0, 0, 0], ["S", "6c", 0, 0, 0.2315], ["S", "18h", 0.1445, 0.8555, 0.0913]]}}, "values": {"formation_energy_eV_per_atom": -0.824, "energy_above_hull_meV_per_atom": 99, "cohesive_energy_eV_per_atom": 4.0, "band_gap_eV": 0.0, "states_at_fermi_level_per_eV_per_atom": 0.22, "unenhanced_sommerfeld_coefficient_mJ_per_K2_per_mol_of_atoms": 0.53, "density_g_per_cm3": 3.69, "volume_Å3_per_atom": 17.27, "magnetic_order": "ferromagnetic", "kind_of_order_is_decided_in_this_method": true, "net_moment_μB_per_formula_unit": 3.93, "dimensions_of_bonding": 3, "is_polar": false, "nearest_neighbours_Å": {"Co–S": 2.29, "Mg–S": 2.4, "Mn–S": 2.42}, "neighbours": {"Mg": "4 S (3 at 2.40 and 1 at 2.46 Å) [MgS₄ tetrahedron]", "Co": "6 S (4 at 2.29 and 2 at 2.31 Å) [CoS₆ octahedron, angles 81 to 99°]", "Mn": "6 S at 2.42 Å [MnS₆ octahedron, angles 80 to 100°]", "S1": "3 Co at 2.31 Å and 1 Mg at 2.46 Å", "S2": "2 Co at 2.29 Å, 1 Mg at 2.40 Å and 1 Mn at 2.42 Å"}, "shortest_distances_of_other_pairs_Å": {"Co–Co": 3.49, "Co–Mn": 3.5}, "lowest_mixture_of_other_formulas": [{"formula": "CoS2", "space_group": "Pa-3", "share_of_atoms": 0.321, "formation_energy_eV_per_atom": -0.46, "structure_is_from": "the Materials Project"}, {"formula": "MgS", "space_group": "Fm-3m", "share_of_atoms": 0.286, "formation_energy_eV_per_atom": -1.677, "structure_is_from": "the Materials Project"}, {"formula": "Co3S4", "space_group": "Fd-3m", "share_of_atoms": 0.25, "formation_energy_eV_per_atom": -0.541, "structure_is_from": "the Materials Project"}, {"formula": "MnS", "space_group": "F-43m", "share_of_atoms": 0.143, "formation_energy_eV_per_atom": -1.12, "structure_is_from": "the Materials Project"}], "energy_above_that_mixture_meV_per_atom": 99}, "notes_on_the_results": {"notes": ["Through its 4 S, Mg shares corners with 9 Co and 3 Mn. Through its 6 S, Co shares edges with 4 Co and 2 Mn, and corners with 6 Mg. Through its 6 S, Mn shares edges with 6 Co, and corners with 6 Mg.", "The formation energy is relative to hcp Mg, ferromagnetic fcc Co (lower in r²SCAN than its usual form), antiferromagnetic δ-Mn (lower in r²SCAN than its usual form) and orthorhombic S₈.", "The MnS in the mixture lies 45 meV per atom below its usual form, which is in space group Fm-3m (COD 9008675)."]}, "run_times": {"relaxation_and_ground_state": ["The learned potential PET-OMat, first guess at the structure, which DFT may not use (14 atoms): 11 s on 4 vCPUs (AMD EPYC).", "r²SCAN single point, 2 runs (14 atoms, spin-polarised): 15 s (108 k-points, light settings) and 18 s (50 k-points) on 4 vCPUs (AMD EPYC).", "r²SCAN single point, 24 runs (spin-polarised): from 7 s (14 atoms, 108 k-points, light settings) to 2.3 min (56 atoms, 128 k-points) on 16 vCPUs (AMD EPYC), summing to 11 min.", "r²SCAN relaxation, 3 runs (spin-polarised): from 28 s (14 atoms, 6×6×6 k-mesh, 8 steps) to 3.7 min (56 atoms, 128 k-points, 5 steps) on 16 vCPUs (AMD EPYC), summing to 6.0 min.", "r²SCAN single point with band energies, 2 runs (14 atoms, 8×8×8 k-mesh, spin-polarised): 19 s (bands at 25 k-points) and 29 s (bands at 111 k-points) on 16 vCPUs (AMD EPYC).", "Together these used 4.7 vCPU-hours."]}}